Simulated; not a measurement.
{"formula": "Cs3LiTi7O16", "space_group": "P1", "property": "point defect", "of": {"defect": "Al on Ti's site", "site": ["Ti", "1a", 0.2035, 0.0981, 0.6194]}, "method": {"name": "HSE06 supercell at one k-point, with the atoms held where r²SCAN left them after a search in PBEsol, and corrected for its size", "program": "VASP 6.6.1, with our DFT code for the band gap and the permittivities, and pydefect 0.10.1 for the correction", "known_error": "Only two deep acceptors' levels were checked, which were 0.06 and 0.13 eV deeper than measured; it binds localised holes less deeply than our study in r²SCAN, by up to 2 eV in the widest gaps."}, "notes": ["Charges from +1 to −1 were calculated, in a supercell of 81 atoms whose images lie 10.3 Å apart. There, at one mean-value k-point, away from Γ, VASP relaxed eleven defect structures with PBEsol, and then, with r²SCAN, the best at each charge that the defect held. A relaxation stops, often at its first step in the second functional, once it is predicted to gain under 4 meV more in the first or 8 meV in the second, and that gain is counted. One that runs out of steps may have up to 50 meV left. The size correction (after Kumagai and Oba) uses a static permittivity of 9 to 55 by axis. Of three sites it is on the one that is lowest at a charge of −1, by 0.19 and 0.93 eV in PBEsol. Its other charges were started only there, and on another site its levels may differ. Of the seven sites that Ti has, only three were calculated.", "This Al has no valence electron left to give once the defect's charge is −1, so at +1 the further holes are on the host's atoms. Only the nearest neighbours are listed, so longer bonds may be left out.", "In such a compound of Ti, HSE06's gap may be too wide as well as too narrow, and the levels' depths err with it.", "The remaining notes are on the crystal's structure and ground state.", "In a wide-gap oxide of Ti, V, Nb, Ta, Mo or W, the gap in r²SCAN is typically 0 to 15% below the measured edge of absorption, by our tests."], "caution": "Some of these results are doubtful; see the notes after them.", "structure": {"cell": {"a": 7.06, "b": 7.089, "c": 8.819, "alpha": 103.73, "beta": 89.93, "gamma": 114.7}, "sites": [["Cs", "1a", 0, 0, 0], ["Cs", "1a", 0.311, 0.6888, 1.0077], ["Cs", "1a", 0.6946, 0.318, 1.0157], ["Li", "1a", 0.0445, 0.6405, 0.3747], ["Ti", "1a", -0.0431, 0.3567, 0.6179], ["Ti", "1a", 0.2035, 0.0981, 0.6194], ["Ti", "1a", 0.285, 0.3971, 0.3735], ["Ti", "1a", 0.449, 0.8498, 0.6183], ["Ti", "1a", 0.5464, 0.145, 0.3906], ["Ti", "1a", 0.7107, 0.6037, 0.6191], ["Ti", "1a", 0.803, 0.8811, 0.3741], ["O", "1a", 0.0545, 0.1639, 0.4429], ["O", "1a", 0.1521, 0.4391, 0.2325], ["O", "1a", 0.0967, 0.272, 0.752], ["O", "1a", 0.2063, 0.5736, 0.5653], ["O", "1a", 0.3134, 0.9241, 0.4522], ["O", "1a", 0.3347, 1.0096, 0.7559], ["O", "1a", 0.3989, 0.2137, 0.2563], ["O", "1a", 0.4502, 0.3349, 0.5756], ["O", "1a", 0.5532, 0.6628, 0.4389], ["O", "1a", 0.6023, 0.7772, 0.7509], ["O", "1a", 0.6567, 0.9834, 0.2566], ["O", "1a", 0.6967, 0.0887, 0.5751], ["O", "1a", 0.7976, 0.4111, 0.4523], ["O", "1a", 0.8911, 0.7357, 0.233], ["O", "1a", 0.8667, 0.5418, 0.7556], ["O", "1a", 0.9388, 0.8413, 0.565]], "relaxed_in": "r²SCAN", "starting_structure": "a guess, made by putting other elements into another crystal's structure, and relaxing or resizing it with learned potentials"}, "values": {"host_band_gap_eV": 4.56, "stable_charges": [1, -1], "further_charges_may_be_stable": true, "transition_levels": [{"charges": "+1/-1", "above_valence_band_eV": 0.92, "below_conduction_band_eV": 3.64}]}, "ground_state": {"method": "r²SCAN", "program": "our DFT code", "energy_above_hull_meV_per_atom": 0, "magnetic_order": "none"}, "notes_on_the_results": {"notes": ["VASP then ran HSE06 on four of the defect's structures and on the perfect cell, with the atoms held. Those are the states that were stable in r²SCAN or might become so, and the hybrid hasn't tested any other charge. The valence-band top is the perfect cell's highest level, moved by r²SCAN's step from its k-point to the true top, and the gap of 4.6 eV is HSE06's by our DFT code.", "As the Fermi level rises through the gap, the defect's charge goes from +1 to −1. (+1/−1) lies 0.92 eV above the valence-band top and 3.64 eV below the conduction-band bottom. It takes more than one electron at once, but there the charge 0 lies 0.04 eV higher, so near that a negative U isn't shown.", "Counting from the valence-band top, the study from r²SCAN's energies, in the same gap, has (+1/0) unsettled at 0.51 eV; (0/−1) at 1.05 eV. That study's energy at a charge of 0 isn't plain r²SCAN's, whose self-interaction tends to spread a carrier. The trapped hole's energy is taken from its orbital, as calculated in the same structure without that carrier.", "At a charge of −1, it has 6 O at 1.90 to 2.01 Å, where Ti had 6 O at 1.88 to 2.12 Å. At a charge of +1, it has 6 O at 1.80 to 2.17 Å, where Ti had 6 O at 1.88 to 2.12 Å, and lies 0.3 Å off the site, and one O atom has moved 0.8 Å off its site, and two O have formed a bond of 1.55 Å.", "At a charge of +1, HSE06 leaves a force of 0.8 eV/Å, net of any in the perfect cell, on an atom, so that state might gain up to some tenths of an eV by relaxing. With self-interaction taken out, the study in r²SCAN traps a hole 1.05 eV from the valence-band top, at a charge of 0. Methods can differ by half an eV or more on such a carrier, even on one structure.", "The remaining notes are on the crystal's structure and ground state.", "The crystal's relaxation moved far from the starting structure."]}, "run_times": {"this_property": ["Our DFT code, r²SCAN single point (27 atoms, 24 k-points): 28 s on 4 vCPUs (Intel Xeon).", "Our DFT code, HSE06 single point with band energies (27 atoms, 18 k-points, bands at 4 k-points): 3.1 min on 16 vCPUs (Intel Xeon).", "Our DFT code, r²SCAN single point with band energies (27 atoms, 48 k-points, bands at 4 k-points): 10 s on 16 vCPUs (AMD EPYC).", "Our DFT code, r²SCAN DFPT Γ-point phonons, permittivity and Born charges with their ground state (27 atoms, 24 k-points, further k-points of its own for the field's response): 76 s on 16 vCPUs (AMD EPYC).", "pydefect, finite-size charge corrections, 21 runs: 2 to 8 s each on 4 vCPUs (AMD EPYC), summing to 81 s.", "Its runs, timed or not, include those on the perfect crystal, and the semilocal search for the defect's structures."]}}